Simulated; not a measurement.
{"formula": "LiFeSe4O10", "space_group": "Pnc2", "property": "effective masses", "method": {"name": "r²SCAN+U without spin–orbit coupling or phonons, as the bare bands' conductivity masses, averaged over each edge's carriers at 300 K", "program": "The DFT code and BoltzTraP2 26.3.1"}, "notes": ["A carrier's mass is the harmonic mean over directions.", "The distance to the next band is the least at one k-point, among the states within 0.1 eV of the edge.", "The moments are held in their order, which a real crystal may have lost at 300 K. Another order, even of nearly the same energy, can halve or double a heavy mass.", "Values are capped at 50 mₑ. A heavier mass is only rough, and the interpolation's noise can make it far too light.", "These masses can depend strongly on the U, and with the same U two codes differed by a quarter in one of our tests. Real carriers in such a crystal may hop as small polarons, which are left out.", "The remaining notes are on the crystal's structure and ground state.", "In our tests on oxides, the gap in r²SCAN with a U missed measured ones by 0.5 eV on average, and was about as often too wide as too narrow.", "r²SCAN+U can choose the wrong magnetic order, or give one to a crystal that really has none."], "caution": "Some of these results are doubtful; see the notes after them.", "values": {"electron_mass_mₑ": "over 50", "electron_masses_by_direction_mₑ": {"along a": "over 50", "along c": "over 50", "along b": "over 50"}, "electron_density_of_states_mass_mₑ": 20, "effective_density_of_conduction_states_at_300_K_per_cm3": 2.3e+21, "distance_to_the_next_conduction_band_of_its_spin_eV": 0.0, "hole_mass_mₑ": 1.4, "hole_masses_by_direction_mₑ": {"along a": 0.64, "along c": 2.6, "along b": 4.8}, "hole_density_of_states_mass_mₑ": 1.9, "effective_density_of_valence_states_at_300_K_per_cm3": 6.7e+19, "distance_to_the_next_valence_band_of_its_spin_eV": 0.06}, "structure": {"cell": {"a": 5.992, "b": 6.807, "c": 10.336}, "sites": [["Li", "2a", 0, 0, 0], ["Fe", "2b", 0.5, 0, 0.1233], ["Se", "4c", 0.2213, 0.1305, 0.7233], ["Se", "4c", 0.2767, 0.6354, 0.913], ["O", "2a", 0, 0, 0.633], ["O", "2b", 0.5, 0, 0.4944], ["O", "4c", 0.0875, 0.2017, 0.8546], ["O", "4c", 0.2213, 0.1638, 0.1287], ["O", "4c", 0.3134, 0.6506, 0.4923], ["O", "4c", 0.398, 0.6844, 0.7691]], "relaxed_in": "r²SCAN+U (U = 2.5 eV on Fe)", "starting_structure": "a calculated one from the Materials Project"}, "ground_state": {"method": "r²SCAN+U", "program": "dft", "energy_above_hull_meV_per_atom": 3, "magnetic_order": "antiferromagnetic"}, "notes_on_the_results": {"notes": ["Electrons: 86 mₑ along a, 110 along c and 140 along b, with a harmonic mean of 110. Their density-of-states mass, with all bands and valleys, is 20.3 mₑ. At the edge's own wavevector, the next band of its spin lies 0.04 eV higher. Among the states within 0.1 eV of the edge, that vertical distance falls to zero.", "The magnetic cell is twice as large as the crystal's primitive cell. That folds the bands, so the next band can be the same one, brought from another wavevector."], "on_the_method": {"known_error": "We have no test on magnets or on bands as narrow as its electrons', whose masses depend strongly on the functional and the U, and whose real carriers often hop as small polarons."}}, "run_times": {"this_property": ["r²SCAN+U single point with band energies, 10 runs (64 atoms, 48 k-points, spin-polarised): from 47 s (bands at 2 k-points) to 8.0 min (bands at 160 k-points) on 16 vCPUs (AMD EPYC), summing to 51 min.", "BoltzTraP2, band interpolation and Boltzmann transport (64 atoms, 20 bands, 375 irreducible k-points): 10 s on 4 vCPUs (AMD EPYC).", "Together these used 14 vCPU-hours."]}}